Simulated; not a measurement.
{"formula": "Fe3Co2Ir4", "space_group": "C2/m", "property": "plasma frequency and Fermi velocity", "method": {"name": "r²SCAN", "program": "The DFT code and BoltzTraP2 26.3.1", "known_error": "In our tests on 28 metals, its plasma frequencies missed the measured ones by 13% in the median and were mostly too high, most of all in the magnets Fe and FeSn, at 1.7 and 2.6 times the measured."}, "notes": ["BoltzTraP2 interpolated the bands from 4982 irreducible k-points. The sums over the Fermi surface are at 300 K, without spin–orbit coupling. The plasma frequency is Drude's, unscreened. All electrons are taken to have one mean free path λ, which isn't calculated. Correlations that make electrons heavier are left out.", "These are the figures of the magnetic order that is given, and can change much with that order.", "The remaining notes are on the crystal's structure and ground state.", "r²SCAN puts the magnetic metals Cr, Fe and Co too low in energy beside many of their compounds, so one that has been made can seem unstable, most of all where that element is among its competing phases.", "r²SCAN can give a metal moments that are too large, or that the real one lacks, and can choose the wrong order."], "structure": {"cell": {"a": 8.177, "b": 3.734, "c": 7.949, "beta": 106.74}, "sites": [["Fe", "2a", 0, 0, 0], ["Fe", "4i", 0.3326, 0, 0.4305], ["Co", "4i", 0.329, 0, 0.7737], ["Ir", "4i", 0.0109, 0, 0.339], ["Ir", "4i", 0.3356, 0, 0.1109]], "relaxed_in": "r²SCAN", "starting_structure": "a calculated one from the Alexandria database"}, "values": {"plasma_frequency_eV": 2.96, "rms_fermi_velocity_1e5_m_per_s": 2.48, "resistivity_times_mean_free_path_1e-16_ohm_m2": 15.9, "lowest_plasma_frequency_eV": 2.28, "highest_plasma_frequency_eV": 3.51, "resistivity_times_mean_free_path_along_best_axis_1e-16_ohm_m2": 11.4, "resistivity_times_mean_free_path_along_worst_axis_1e-16_ohm_m2": 23.8}, "ground_state": {"method": "r²SCAN", "program": "dft", "energy_above_hull_meV_per_atom": 104, "magnetic_order": "antiferromagnetic"}, "notes_on_the_results": {"notes": ["The plasma frequency is 3.51 eV along b, 2.96 at 11° from a and 2.28 at 11° from the normal to the ab plane, with a root mean square of 2.96. On their own k-mesh, these sums have 0.71 states per eV and atom at the Fermi level.", "The resistivity times λ is 11.4 × 10⁻¹⁶ Ω m² along b, 16.9 at 8° from a and 23.8 at 8° from the normal to the ab plane, with a harmonic mean of 15.9."]}, "run_times": {"this_property": ["r²SCAN single point with band energies, 31 runs (18 atoms, 480 k-points, spin-polarised): from 53 s (bands at 307 k-points) to 5.3 min (bands at 312 k-points) on 16 vCPUs, summing to 52 min.", "BoltzTraP2, band interpolation and Boltzmann transport, 4 runs (18 atoms): from 5 s (24 bands, 99 irreducible k-points) to 20 s (26 bands, 1,844 irreducible k-points) on 4 vCPUs (Intel Xeon), summing to 37 s.", "BoltzTraP2, band interpolation and Boltzmann transport (18 atoms, 26 bands, 4,982 irreducible k-points): 1.9 min on 32 vCPUs (AMD EPYC).", "Together these used 15 vCPU-hours."]}}